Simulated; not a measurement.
{"formula": "Rb2(OH)Br", "space_group": "P2_1/m", "property": "shifts of the vibrations at Γ with pressure", "method": {"name": "harmonic modes at Γ, from force constants by displacements in r²SCAN+rVV10, in cells with 2% less and more volume, with the shape and atoms relaxed", "program": "The DFT code, with our own scripts for the modes and their slopes", "known_error": "In our tests on 14 insulators without moments, half of 62 measured slopes, all under 10 cm⁻¹ per GPa, were met within 0.4, and nine in ten within 1.1."}, "notes": ["A Grüneisen parameter is −d ln ν/d ln V, and a slope is that times the frequency over the bulk modulus, both at zero pressure and 0 K.", "Under 50 cm⁻¹ neither a Grüneisen parameter nor a slope counts as a value, since a small error in the forces can change them much.", "In our tests, two codes' Grüneisen parameters differed by up to 0.15 for lines above 170 cm⁻¹, and mostly by up to 0.4 for those from 90 to 150, and none under 90 was compared. For a line near 90 cm⁻¹ that pressure softens fast, they were −5.9 and −4.4.", "Polar modes are taken at their transverse frequencies.", "The cell's angles change too, so the axes' changes needn't add up to the volume's.", "The remaining notes are on the crystal's structure and ground state.", "The gap in r²SCAN+rVV10 is typically 20 to 30% too narrow, by our tests."], "values": {"highest_mode_slope_cm-1_per_GPa": 0.1, "highest_mode_gruneisen_parameter": 0.0, "least_gruneisen_parameter_of_modes_from_50_cm-1": -0.12, "modes": [{"frequency_cm-1": 36, "symmetry": "Bg", "allowed_in": "Raman", "gruneisen_parameter": null, "slope_cm-1_per_GPa": null, "kinetic_energy_and_motion": "Rb 51%, Br 45%"}, {"frequency_cm-1": 41, "symmetry": "Ag", "allowed_in": "Raman", "gruneisen_parameter": null, "slope_cm-1_per_GPa": null, "kinetic_energy_and_motion": "Rb 60%, Br 35%"}, {"frequency_cm-1": 48, "symmetry": "Ag", "allowed_in": "Raman", "gruneisen_parameter": null, "slope_cm-1_per_GPa": null, "kinetic_energy_and_motion": "Rb 62%, Br 33%"}, {"frequency_cm-1": 58, "symmetry": "Bu", "allowed_in": "infrared", "gruneisen_parameter": 1.4, "slope_cm-1_per_GPa": 4.5, "kinetic_energy_and_motion": "Rb 91%"}, {"frequency_cm-1": 72, "symmetry": "Au", "allowed_in": "infrared", "gruneisen_parameter": 1.8, "slope_cm-1_per_GPa": 7.0, "kinetic_energy_and_motion": "Rb 98%"}, {"frequency_cm-1": 73, "symmetry": "Bg", "allowed_in": "Raman", "gruneisen_parameter": 2.0, "slope_cm-1_per_GPa": 8.0, "kinetic_energy_and_motion": "Rb 84%, Br 16%"}, {"frequency_cm-1": 74, "symmetry": "Au", "allowed_in": "infrared", "gruneisen_parameter": 2.1, "slope_cm-1_per_GPa": 8.5, "kinetic_energy_and_motion": "Br 68%, Rb 30%"}, {"frequency_cm-1": 79, "symmetry": "Bg", "allowed_in": "Raman", "gruneisen_parameter": 1.7, "slope_cm-1_per_GPa": 7.4, "kinetic_energy_and_motion": "Rb 57%, Br 39%"}, {"frequency_cm-1": 80, "symmetry": "Ag", "allowed_in": "Raman", "gruneisen_parameter": 1.4, "slope_cm-1_per_GPa": 6.3, "kinetic_energy_and_motion": "Rb 60%, Br 40%"}, {"frequency_cm-1": 90, "symmetry": "Bu", "allowed_in": "infrared", "gruneisen_parameter": 2.9, "slope_cm-1_per_GPa": 14.5, "kinetic_energy_and_motion": "Br 64%, Rb 36%"}, {"frequency_cm-1": 94, "symmetry": "Ag", "allowed_in": "Raman", "gruneisen_parameter": 2.1, "slope_cm-1_per_GPa": 10.7, "kinetic_energy_and_motion": "Br 53%, Rb 47%"}, {"frequency_cm-1": 95, "symmetry": "Bu", "allowed_in": "infrared", "gruneisen_parameter": 2.4, "slope_cm-1_per_GPa": 12.4, "kinetic_energy_and_motion": "Br 66%, Rb 33%"}, {"frequency_cm-1": 96, "symmetry": "Ag", "allowed_in": "Raman", "gruneisen_parameter": 1.8, "slope_cm-1_per_GPa": 9.7, "kinetic_energy_and_motion": "Rb 81%, Br 17%"}, {"frequency_cm-1": 106, "symmetry": "Ag", "allowed_in": "Raman", "gruneisen_parameter": 1.6, "slope_cm-1_per_GPa": 9.5, "kinetic_energy_and_motion": "Rb 78%, Br 20%"}, {"frequency_cm-1": 107, "symmetry": "Bu", "allowed_in": "infrared", "gruneisen_parameter": 1.2, "slope_cm-1_per_GPa": 6.9, "kinetic_energy_and_motion": "Rb 95%"}, {"frequency_cm-1": 187, "symmetry": "Ag", "allowed_in": "Raman", "gruneisen_parameter": 1.09, "slope_cm-1_per_GPa": 11.2, "kinetic_energy_and_motion": "O 86%; shifts OH groups"}, {"frequency_cm-1": 195, "symmetry": "Au", "allowed_in": "infrared", "gruneisen_parameter": 1.86, "slope_cm-1_per_GPa": 20.1, "kinetic_energy_and_motion": "O 90%; shifts OH groups"}, {"frequency_cm-1": 196, "symmetry": "Bu", "allowed_in": "infrared", "gruneisen_parameter": 1.17, "slope_cm-1_per_GPa": 12.6, "kinetic_energy_and_motion": "O 89%; shifts OH groups"}, {"frequency_cm-1": 197, "symmetry": "Bg", "allowed_in": "Raman", "gruneisen_parameter": 1.83, "slope_cm-1_per_GPa": 19.9, "kinetic_energy_and_motion": "O 90%; shifts OH groups"}, {"frequency_cm-1": 227, "symmetry": "Bu", "allowed_in": "infrared", "gruneisen_parameter": 0.48, "slope_cm-1_per_GPa": 6.0, "kinetic_energy_and_motion": "O 84%; shifts OH groups"}, {"frequency_cm-1": 228, "symmetry": "Ag", "allowed_in": "Raman", "gruneisen_parameter": 0.67, "slope_cm-1_per_GPa": 8.4, "kinetic_energy_and_motion": "O 89%; shifts OH groups"}, {"frequency_cm-1": 523, "symmetry": "Au", "allowed_in": "infrared", "gruneisen_parameter": -0.12, "slope_cm-1_per_GPa": -3.3, "kinetic_energy_and_motion": "H 97%; turns OH groups"}, {"frequency_cm-1": 526, "symmetry": "Bg", "allowed_in": "Raman", "gruneisen_parameter": -0.11, "slope_cm-1_per_GPa": -3.1, "kinetic_energy_and_motion": "H 97%; turns OH groups"}, {"frequency_cm-1": 572, "symmetry": "Bu", "allowed_in": "infrared", "gruneisen_parameter": 0.43, "slope_cm-1_per_GPa": 13.7, "kinetic_energy_and_motion": "H 97%; turns OH groups"}, {"frequency_cm-1": 581, "symmetry": "Ag", "allowed_in": "Raman", "gruneisen_parameter": 0.45, "slope_cm-1_per_GPa": 14.5, "kinetic_energy_and_motion": "H 96%; turns OH groups"}, {"frequency_cm-1": 3748, "symmetry": "Ag", "allowed_in": "Raman", "gruneisen_parameter": 0.0, "slope_cm-1_per_GPa": 0.0, "kinetic_energy_and_motion": "H 94%; stretches O–H"}, {"frequency_cm-1": 3749, "symmetry": "Bu", "allowed_in": "infrared", "gruneisen_parameter": 0.0, "slope_cm-1_per_GPa": 0.1, "kinetic_energy_and_motion": "H 94%; stretches O–H"}], "bulk_modulus_GPa": 18, "percent_change_of_axes_for_1_percent_of_volume": {"a": 0.44, "b": 0.27, "c": 0.26}}, "structure": {"cell": {"a": 6.848, "b": 4.43, "c": 8.845, "beta": 108.38}, "sites": [["Rb", "2e", 0.207, 0.25, 0.3831], ["Rb", "2e", 0.2175, 0.25, 0.9643], ["O", "2e", 0.808, 0.25, 0.8291], ["H", "2e", 0.6595, 0.25, 0.7886], ["Br", "2e", 0.6764, 0.25, 0.3016]], "relaxed_in": "r²SCAN+rVV10", "starting_structure": "a calculated one from the Materials Project"}, "ground_state": {"method": "r²SCAN+rVV10", "program": "dft", "energy_above_hull_meV_per_atom": 9, "magnetic_order": "none"}, "notes_on_the_results": {"notes": ["A separate calculation of its harmonic spectrum, by frozen waves, found no imaginary mode at its own wavevectors."]}, "run_times": {"this_property": ["r²SCAN+rVV10 relaxation in a fixed cell, 7 runs (10 atoms, 144 k-points): from 8 s (1 step) to 15 s (4 steps) on 16 vCPUs (AMD EPYC), summing to 81 s.", "r²SCAN+rVV10 finite-difference Γ-point phonons with their ground state, 3 runs (10 atoms, 36 k-points): 55 to 60 s each on 16 vCPUs (Intel Xeon), summing to 2.9 min.", "Together these used 67 vCPU-minutes."]}}